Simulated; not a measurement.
{"formula": "Sc4RuAu3", "space_group": "P4/mmm", "property": "Bader charges", "method": {"name": "r²SCAN, with Bader's analysis of the density", "program": "our DFT code", "known_error": "In our tests on over 100 crystals, our DFT code's and VASP's mean charges of an element differed by 0.01 e in the median, and by about 0.3 e at most, in perchlorates, where our DFT code's match a calculation with all the electrons."}, "notes": ["Sites are numbered by element in the order of the structure's list, and are given only where an element's atoms differ by 0.05 e or more.", "A Bader charge is not an oxidation state: in a salt it's usually smaller, and in an alloy it also counts how the atoms share the space.", "Our own script averages the atoms' charges, and gives any maximum of the density on a bond between two like atoms of a non-metal or metalloid to those atoms.", "Electrons between the atoms, as in an electride, count as an atom's unless the density has a maximum there.", "The values leave out spin–orbit coupling."], "values": {"mean_charges_e": {"Sc": 1.61, "Ru": -1.69, "Au": -1.59}, "charges_of_unlike_sites_e": {"Sc1": 1.57, "Sc2": 1.65}, "mean_basin_volumes_Å3": {"Sc": 10.7, "Ru": 24.5, "Au": 27.0}}, "structure": {"cell": {"a": 3.316, "c": 13.493}, "sites": [["Sc", "2g", 0, 0, 0.1124], ["Sc", "2g", 0, 0, 0.3707], ["Ru", "1c", 0.5, 0.5, 0], ["Au", "1d", 0.5, 0.5, 0.5], ["Au", "2h", 0.5, 0.5, 0.2432]], "relaxed_in": "r²SCAN", "starting_structure": "a calculated one from the Alexandria database"}, "ground_state": {"method": "r²SCAN", "program": "our DFT code", "energy_above_hull_meV_per_atom": 8, "magnetic_order": "none"}, "run_times": {"this_property": ["Our DFT code, r²SCAN single point with Bader charges (8 atoms, 576 k-points): 23 s on 4 vCPUs (AMD EPYC)."]}}